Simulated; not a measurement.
{"formula": "TiTa2Al", "space_group": "P4/mmm", "property": "Bader charges", "method": {"name": "r²SCAN, with Bader's analysis of the density", "program": "our DFT code", "known_error": "In our tests on over 100 crystals, our DFT code's and VASP's mean charges of an element differed by 0.01 e in the median, and by about 0.3 e at most, in perchlorates, where our DFT code's match a calculation with all the electrons."}, "notes": ["A Bader charge is not an oxidation state: in a salt it's usually smaller, and in an alloy it also counts how the atoms share the space.", "Our own script averages the atoms' charges, and gives any maximum of the density on a bond between two like atoms of a non-metal or metalloid to those atoms.", "Electrons between the atoms, as in an electride, count as an atom's unless the density has a maximum there.", "The values leave out spin–orbit coupling."], "values": {"mean_charges_e": {"Ti": 1.06, "Ta": -0.42, "Al": -0.22}, "mean_basin_volumes_Å3": {"Ti": 11.4, "Ta": 20.5, "Al": 15.9}}, "structure": {"cell": {"a": 3.923, "c": 4.439}, "sites": [["Ti", "1a", 0, 0, 0], ["Ta", "2e", 0, 0.5, 0.5], ["Al", "1c", 0.5, 0.5, 0]], "relaxed_in": "r²SCAN", "starting_structure": "a calculated one from the Alexandria database"}, "ground_state": {"method": "r²SCAN", "program": "our DFT code", "energy_above_hull_meV_per_atom": 72, "magnetic_order": "none"}, "run_times": {"this_property": ["Our DFT code, r²SCAN single point with Bader charges (4 atoms, 3,136 k-points): 22 s on 4 vCPUs (AMD EPYC)."]}}